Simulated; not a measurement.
{"formula": "Fr2KDyCl6", "space_group": "Fm-3m", "property": "relaxed structure and formation energy", "method": {"name": "r²SCAN+rVV10", "program": "our DFT code", "known_error": "On compounds with a large volume per atom in our tests, it missed measured formation enthalpies by 0.06 eV per atom and volumes by 1.7% on average."}, "notes": ["DFT took every step of the relaxation. No distortion of lower symmetry was looked for, except any that an order of spins or orbitals brings, so the crystal may be unstable against one.", "The values with spin–orbit coupling rest on a further run, with no atom moved. All the others leave it out.", "The hull is built from a list of measured and predicted phases of these elements, in the same method. Most of those were relaxed by a learned potential and then loosely by DFT, which in a few left the potential's cell as it was.", "Our list of phases has no other structure of this formula, so none was compared.", "Nearly all the compounds of Fr from which the hull is built are copies of like elements' compounds, so a missing competing phase is likelier than usual.", "Dy is calculated as trivalent, with its 4f electrons held in the core, so their moment and levels are left out. Its PAW file is pslibrary's, regenerated with an added f projector that was set by agreement with VASP.", "Holding 4f in the core leaves false steps in formation energy from one lanthanide to the next. The energy above the hull mostly cancels these steps. A frozen 4f shell overstates the lanthanides' contraction. In our r²SCAN tests against measured cells, insulators' volumes were typically 2% too large with Pr or Nd and 1 to 2% too small with Dy to Tm, against 0.5% too large with Y, La or Lu.", "Francium has no stable isotope, so this crystal is radioactive.", "The gap in r²SCAN+rVV10 is usually too narrow, but the 4f levels that are left out, above all Pr's and Tb's, can really lie inside a wide gap, and make the real one narrower still.", "Its values with spin–orbit coupling are our DFT code's without it, plus the changes that VASP finds in r²SCAN, since our DFT code can't add it with our PAW files that hold 4f electrons in the core."], "values": {"formation_energy_eV_per_atom": -2.53, "energy_above_hull_meV_per_atom": 0, "band_gap_eV": 5.69, "gap_is_direct": true, "least_direct_gap_eV": 5.69, "density_g_per_cm3": 4.18, "volume_Å3_per_atom": 34.2, "magnetic_order_without_4f_moments": "none", "formation_energy_with_spin_orbit_eV_per_atom": -2.525, "band_gap_with_spin_orbit_eV": 5.66, "least_direct_gap_with_spin_orbit_eV": 5.66, "dimensions_of_bonding": 3, "is_polar": false, "nearest_neighbours_Å": {"Dy–Cl": 2.61, "K–Cl": 2.94, "Fr–Cl": 3.93}, "neighbours": {"Fr": "12 Cl at 3.93 Å [FrCl₁₂ cuboctahedron]", "K": "6 Cl at 2.94 Å [KCl₆ octahedron]", "Dy": "6 Cl at 2.61 Å [DyCl₆ octahedron]", "Cl": "1 Dy at 2.61 Å, 1 K at 2.94 Å and 4 Fr at 3.93 Å"}, "lowest_mixture_of_other_formulas": [{"formula": "Fr3DyCl6", "space_group": "C2/c", "share_of_atoms": 0.667, "formation_energy_eV_per_atom": -2.525, "structure_is_by_analogy": true}, {"formula": "K2DyCl5", "space_group": "Pnma", "share_of_atoms": 0.267, "formation_energy_eV_per_atom": -2.576, "structure_is_from": "the Materials Project"}, {"formula": "KCl", "space_group": "Fm-3m", "share_of_atoms": 0.067, "formation_energy_eV_per_atom": -2.288, "structure_is_from": "the Materials Project"}], "energy_above_that_mixture_meV_per_atom": -7}, "structure": {"cell": {"a": 11.101}, "sites": [["Fr", "8c", 0.25, 0.25, 0.25], ["K", "4a", 0, 0, 0], ["Dy", "4b", 0.5, 0.5, 0.5], ["Cl", "24e", 0.2646, 0, 0]], "relaxed_in": "r²SCAN+rVV10", "before_relaxation": {"source": "a guess, made by putting other elements into another crystal's structure, with its cell estimated from like compounds, by learned potentials and a fit to DFT's volumes", "space_group": "Fm-3m", "cell": {"a": 11.31}, "sites": [["Fr", "8c", 0.25, 0.25, 0.25], ["K", "4a", 0, 0, 0], ["Dy", "4b", 0.5, 0.5, 0.5], ["Cl", "24e", 0.2672, 0, 0]]}}, "notes_on_the_results": {"notes": ["The formation energy is relative to bcc Fr (a calculated form, as the solid has never been made), bcc K, hcp Dy (taken without spin, though weak 5d moments would lower that metal by about 20 meV per atom in r²SCAN with 4f frozen) and Cl₂ molecules.", "The relaxed crystal is itself among the listed phases, one built by analogy with a form of Cs₂KDyCl₆.", "No moments survive from a start with parallel spins.", "The band gap is direct, at Γ.", "In VASP's r²SCAN, the gap with spin–orbit coupling is 5.77 eV, against 5.81 eV without it."]}, "run_times": {"relaxation_and_ground_state": ["Our DFT code, r²SCAN+rVV10 single point, 2 runs (10 atoms): 26 s (5×5×5 k-mesh) and 60 s (3×3×3 k-mesh, spin-polarised) on 4 vCPUs (Intel Xeon).", "Our DFT code, r²SCAN+rVV10 relaxation (10 atoms, 3×3×3 k-mesh, 6 steps): 99 s on 4 vCPUs (Intel Xeon).", "Our DFT code, r²SCAN+rVV10 single point with band energies, 2 runs (10 atoms, 3×3×3 k-mesh): 21 s (bands at 2 k-points) and 31 s (bands at 20 k-points) on 4 vCPUs (Intel Xeon)."]}}